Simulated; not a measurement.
{"formula": "Y4SbAs2", "space_group": "Cmcm", "property": "orbital make-up of the electronic states", "method": {"name": "r²SCAN+rVV10, with Löwdin's projections of the states", "program": "our DFT code", "known_error": "In our tests on 61 crystals, our DFT code and VASP agreed within 0.05 eV on a centre and 1 point on a share nine times in ten, but another choice of orbitals often changes a share by 10 to 60% of itself, and typically moves a centre by 0.1 eV, or by 0.3 for an early metal's d and 0.7 for a metal's p."}, "notes": ["Our DFT code projects the states on free atoms' orbitals, made orthogonal by Löwdin's method, and our own script averages over energy, so counts and shares are approximate.", "A shell's centre is the mean energy of the middle 80% of its filled states, over all its element's atoms, and its marks are the means around their 10% and 90% points. Its count includes its share of the bonds, so a formally empty shell has one too.", "Energies are from the Fermi level, and states are counted down to −17 eV. A shell may have gaps between its marks, so its centre is a mean and needn't be a level. Weight in a distant band can pull a mark far out, and the centre too.", "Densities of states are of both spins, and are converged to about 5%, except beside narrow peaks and in dips. Those at the Fermi level are averaged over about 0.1 eV, so beside a steep edge they take in its tail.", "The rest of the states lies in shells that aren't named, such as most elements' outer s, or in no orbital, as between the atoms. Most metals' empty p shells aren't projected on, so their neighbours' counts and shares take in part of that weight.", "The d shell of Y is wide enough to take in part of the neighbours' states, so its weight in the filled states and at the Fermi level can be too high.", "These states are calculated without spin–orbit coupling, which would split Sb 5p."], "caution": "The crystal's structure or ground state is in some doubt; see the notes after the results.", "structure": {"cell": {"a": 4.142, "b": 13.432, "c": 13.597}, "sites": [["Y", "4a", 0, 0, 0], ["Y", "4c", 0, 0.4429, 0.25], ["Y", "8f", 0, 0.2669, 0.6194], ["Sb", "4c", 0, 0.1083, 0.25], ["As", "8f", 0, 0.3656, 0.0606]], "relaxed_in": "r²SCAN+rVV10", "starting_structure": "a calculated one from the Alexandria database"}, "values": {"filled_shells": {"Y 4d": {"electrons_per_atom": 2.1, "centre_eV": null, "lower_mark_eV": null, "upper_mark_eV": -0.3}, "Sb 5s": {"electrons_per_atom": 1.5, "centre_eV": -9.78, "lower_mark_eV": -10.0, "upper_mark_eV": -9.0}, "Sb 5p": {"electrons_per_atom": 3.9, "centre_eV": -2.95, "lower_mark_eV": -4.3, "upper_mark_eV": -2.0}, "As 4s": {"electrons_per_atom": 1.5, "centre_eV": -11.24, "lower_mark_eV": -11.6, "upper_mark_eV": -10.7}, "As 4p": {"electrons_per_atom": 3.9, "centre_eV": -3.21, "lower_mark_eV": -4.4, "upper_mark_eV": -2.3}}, "states_at_the_fermi_level_per_eV_per_atom": 0.55, "mean_states_per_eV_per_atom_in_ranges_from_the_fermi_level": {"−1.5 to 0 eV": 0.3, "−0.3 to 0 eV": 0.5, "0 to 0.3 eV": 0.52, "0 to 1.5 eV": 0.6}, "shares_at_the_fermi_level_percent": {"Y 4d": 87, "As 4p": 3, "Sb 5p": 2, "the rest": 8}, "states_at_the_fermi_level_per_eV_per_atom_of_its_element": {"Y 4d": 0.83, "Sb 5s": 0.006, "Sb 5p": 0.067, "As 4s": 0.004, "As 4p": 0.063}}, "ground_state": {"method": "r²SCAN+rVV10", "program": "our DFT code", "energy_above_hull_meV_per_atom": 41, "magnetic_order": "antiferromagnetic"}, "notes_on_the_results": {"notes": ["Part of Y 4d lies far down, among the s bands, which pull its lower mark down to −7.6 eV, and can pull its centre too, which comes out at −2.50 eV, so neither is given as a value.", "Within 1.5 eV of the Fermi level the density of states, per eV and atom and averaged over about 0.1 eV, is highest (0.72) at +1.20 eV. Within 1.5 eV of the Fermi level it is lowest (0.017) at −1.25 eV.", "The remaining notes are on the crystal's structure and ground state.", "Only some starts reach its moments, and DFT often gives such a metal moments that the real one lacks, so this one's may not be real."]}, "run_times": {"this_property": ["Our DFT code, r²SCAN+rVV10 single point with density of states, 2 runs (28 atoms, 81 k-points, 400-point k-mesh for the density of states, spin-polarised): 2.8 to 6.0 min each on 16 vCPUs."]}}